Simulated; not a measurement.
{"formula": "Ac2GeF8", "space_group": "C2", "property": "spin–orbit splittings at the band edges", "method": {"name": "r²SCAN with spin–orbit coupling", "program": "dft", "known_error": "In our tests on 11 semiconductors with no atom heavier than tellurium, r²SCAN's split-off energies were typically 5% under the measured ones (in Carrier and Wei, arXiv:cond-mat/0403409), while its gaps are usually too narrow, and its spin splittings have had only one test against measurement (Sakano et al., arXiv:1205.3005)."}, "notes": ["The bands, and so the gap, were made self-consistent with spin–orbit coupling, with no atom moved.", "Coordinates of k are in the reciprocal axes of the conventional cell.", "The remaining notes are on the crystal's structure and ground state.", "The gap of a halide in r²SCAN is typically 25 to 35% too narrow, by our tests."], "values": {"r²SCAN_gap_without_the_coupling_eV": 4.87, "r²SCAN_gap_with_the_coupling_eV": 4.85, "valence_top_at": "near k = (0.15, 0.5, −0.18)", "conduction_bottom_at": "near k = (0.98, 0, 0)", "valence_spin_splitting_meV": 22, "conduction_spin_splitting_meV": 1, "conduction_spin_splitting_coefficient_α_eV_Å": "under 0.05"}, "structure": {"cell": {"a": 15.339, "b": 4.123, "c": 5.759, "beta": 112.1}, "sites": [["Ac", "4c", 0.1703, 0, 0.6655], ["Ge", "2a", 0, 0.6075, 0], ["F", "4c", 0.0263, 0.9494, 0.2455], ["F", "4c", 0.0959, 0.4993, 0.7618], ["F", "4c", 0.1751, 0.4977, 0.3941], ["F", "4c", 0.2174, 0.9953, 0.1216]], "relaxed_in": "r²SCAN", "starting_structure": "a calculated one from the Alexandria database"}, "ground_state": {"method": "r²SCAN", "program": "dft", "energy_above_hull_meV_per_atom": 104, "magnetic_order": "none"}, "notes_on_the_results": {"notes": ["Without the coupling, neither edge is a threefold level that lies clear of the other bands, so no split-off energy is given.", "Spins at the valence edge: the band's two branches lie 22 meV apart. The edge is a valley away from the k-points at which time reversal makes them meet, so it has no linear coefficient. Of such points the band comes nearest to the edge at the zone-boundary point k = (0.5, 0.5, 0), 8.4 meV lower, near which its branches part by 2αk, with α of 0.07 eV Å along [0 0 1] and next to nothing across it.", "Spins at the conduction edge: the band's two branches lie within 1 meV of each other. Near the zone-boundary point k = (1, 0, 0) they have no splitting that is linear in k, or one with a coefficient under 0.05 eV Å. The fit gives about 0.035, which is too small to be resolved here."]}, "run_times": {"this_property": ["r²SCAN+SOC single point with band energies (11 atoms, 48 k-points, with a search for the band edges over many further k-points): 3.2 min on 16 vCPUs (Intel Xeon)."]}}